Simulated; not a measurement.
{"formula": "SrCuMgF6", "space_group": "P-31c", "property": "electronic permittivity and Born charges", "method": {"name": "HSE06 perturbation theory, with the ions held, on the structure from r²SCAN, in its magnetic order and averaged over that order's domains", "program": "dft", "known_error": "In our tests of HSE06 on 15 magnetic insulators, beside four in which it gave no value or didn't finish, the electronic permittivity was typically 6% from the measured one, and no crystal's mean error was much over 10%, except in two compounds of Eu, whose values were 20 and 51% too high."}, "notes": ["The indices and the reflectance, at normal incidence, hold well below the gap and above the vibrations, and the polarisability is by Clausius and Mossotti's relation. A single permittivity is a mean over directions, and the single index and the reflectance follow from the mean electronic permittivity. The principal indices are listed lowest first, and the birefringence is their spread.", "Tensors have x along a and y in the plane of a and b, and a Born tensor is that of the atom at its site's listed position, with a row for each direction of the field.", "The structure's stability wasn't tested in HSE06.", "The remaining notes are on the crystal's structure and ground state.", "r²SCAN can choose the wrong magnetic order, or give one to a crystal that really has none."], "caution": "Some of these results are doubtful; see the notes after them.", "structure": {"cell": {"a": 5.253, "c": 10.435}, "sites": [["Sr", "2b", 0, 0, 0], ["Cu", "2c", "1/3", "2/3", 0.25], ["Mg", "2d", "2/3", "1/3", 0.25], ["F", "12i", 0.0055, 0.3685, 0.6442]], "relaxed_in": "r²SCAN", "starting_structure": "a calculated one from the Alexandria database"}, "values": {"electronic_permittivity": 2.05, "refractive_index": 1.43, "principal_refractive_indices": [1.423, 1.436, 1.436], "birefringence": 0.013, "reflectance_below_the_gap": 0.032, "electronic_polarisability_Å3_per_formula_unit": 7.72, "electronic_permittivity_tensor": [[2.06, 0, 0], [0, 2.06, 0], [0, 0, 2.03]], "born_charges_e": [{"site": "Sr", "mean": 2.45, "tensor": [[2.36, 0.07, 0], [-0.07, 2.36, 0], [0, 0, 2.65]]}, {"site": "Cu", "mean": 2.07, "tensor": [[2.16, 0, 0], [0, 2.16, 0], [0, 0, 1.89]]}, {"site": "Mg", "mean": 1.99, "tensor": [[2.11, 0, 0], [0, 2.11, 0], [0, 0, 1.74]]}, {"site": "F", "mean": -1.08, "tensor": [[-1.19, 0, 0.25], [-0.01, -1.01, -0.21], [0.25, -0.22, -1.05]]}]}, "ground_state": {"method": "r²SCAN", "program": "dft", "energy_above_hull_meV_per_atom": 49, "magnetic_order": "ferromagnetic", "kind_of_order_is_decided_in_this_method": false}, "notes_on_the_results": {"notes": ["Where the gap without exact exchange is narrow or closed, as it is here, HSE06's electronic permittivity can be far off.", "The remaining notes are on the crystal's structure and ground state.", "The magnetic order is undecided, since the lowest states are too close to rank with confidence.", "The gap depends on the order: in r²SCAN and on the same k-points, another state, with opposed spins and no net moment, has a gap that is 0.05 eV wider.", "A distortion to a lower symmetry strains the crystal by up to 2.4% and shifts atoms by up to 0.09 Å, which is averaged out in the structure that is given.", "Without a U, the gap in r²SCAN of a compound with moments on an open d shell can be several times too narrow."]}, "run_times": {"this_property": ["HSE06 single point (18 atoms, 40 k-points, spin-polarised): 43 s on 16 vCPUs (Intel Xeon).", "HSE06 DFPT permittivity and Born charges with their ground state (18 atoms, 40 k-points, further k-points of its own for the field's response, spin-polarised): 8.0 min on 32 vCPUs (Intel Xeon).", "Together these used 4.4 vCPU-hours."]}}